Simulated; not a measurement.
{"formula": "NaYRuH6", "space_group": "F-43m", "property": "point defect", "of": {"defect": "Y vacancy"}, "method": {"name": "r²SCAN supercell at one k-point, searched from several starting structures in PBEsol, corrected for its size, and set against HSE06's band edges", "program": "VASP 6.6.1, with our DFT code for the band edges and the permittivity, and pydefect 0.10.1 for the correction"}, "notes": ["H₂ is taken as no richer than at 1000 K and 1 bar, and all else is at 0 K.", "The remaining notes are on the crystal's structure and ground state.", "The gap in r²SCAN is typically 20 to 30% too narrow, by our tests."], "caution": "Some of these results are doubtful; see the notes after them.", "structure": {"cell": {"a": 6.994}, "sites": [["Na", "4a", 0, 0, 0], ["Y", "4b", 0.5, 0.5, 0.5], ["Ru", "4c", 0.25, 0.25, 0.25], ["H", "24g", 0.0075, 0.25, 0.25]], "relaxed_in": "r²SCAN", "starting_structure": "a calculated one, made by putting other elements into a structure from the Materials Project or the Crystallography Open Database and relaxing it with the learned potential PET-OMat"}, "values": {"host_band_gap_eV": 3.95, "stable_charges": [3, 2, 1, 0, -1, -3], "further_charges_may_be_stable": true, "transition_levels": [{"charges": "+3/+2", "above_valence_band_eV": 0.37, "below_conduction_band_eV": 3.58}, {"charges": "+2/+1", "above_valence_band_eV": 1.02, "below_conduction_band_eV": 2.93}, {"charges": "+1/0", "above_valence_band_eV": 1.43, "below_conduction_band_eV": 2.51}, {"charges": "0/-1", "above_valence_band_eV": 1.61, "below_conduction_band_eV": 2.33}, {"charges": "-1/-3", "above_valence_band_eV": 2.59, "below_conduction_band_eV": 1.35}], "formation_energy_with_fermi_level_at_valence_band_top_eV": {"+3": 4.24, "+2": 4.61, "+1": 5.62, "0": 7.06, "-1": 8.67, "-2": 11.55, "-3": 13.86}, "formation_energy_with_fermi_level_in_mid_gap_eV": 6.7, "growth_for_these_energies": {"favours_the_defect": "most", "chemical_potentials_from_elements_at_0_K_eV": {"Y": -1.1}, "in_equilibrium_with": ["H₂ gas at 1000 K and 1 bar", "elemental Na", "elemental Ru"]}, "opposite_growth": {"chemical_potentials_from_elements_at_0_K_eV": {"Y": -0.92}, "in_equilibrium_with": ["elemental Na", "solid YH₂ from the Materials Project", "solid YRu₂ from the Materials Project"], "adds_to_formation_energy_eV": 0.17}, "unpaired_electrons": {"+3": 0, "+2": 1, "+1": 0, "0": 1, "-1": 0, "-3": 0}, "capture_of_a_carrier": {"charge_before": -3, "captures": "hole", "zero_phonon_line_eV": 2.31, "relaxation_energy_eV": 0.38, "mean_phonon_energy_meV": 62, "huang_rhys_factor": 6.1, "classical_barrier_to_nonradiative_capture_eV": 2.44, "emission_peak_if_radiative_eV": 1.93, "emission_width_at_300_K_eV": 0.4}}, "ground_state": {"method": "r²SCAN", "program": "our DFT code", "energy_above_hull_meV_per_atom": 0, "magnetic_order": "none"}, "notes_on_the_results": {"notes": ["Charges from +3 to −3 were calculated, in a supercell of 72 atoms whose images lie 9.9 Å apart. There, at one mean-value k-point, away from Γ, VASP relaxed 41 defect structures with PBEsol, and then, with r²SCAN, the best at each charge that the defect held. A relaxation stops, often at its first step in the second functional, once it is predicted to gain under 4 meV more in the first or 8 meV in the second, and that gain is counted. One that runs out of steps may have up to 50 meV left. The size correction (after Kumagai and Oba) uses a static permittivity of 11.8.", "Aligned by the mean electrostatic potential, HSE06's valence-band top lies 0.69 eV below r²SCAN's, and its conduction-band bottom 0.35 eV above r²SCAN's, whose gap is 2.90 eV with the supercell's settings. Unless it is said below, a deep level stays put while those edges move, so its depth changes by that edge's shift.", "The level (−1/−3) takes more than one electron at once (negative U), and there the charge −2 lies 0.29 eV higher.", "At a charge of −3, its 12 nearest H (at first 2.47 Å away) move about 0.15 Å outwards. At a charge of −1, one H atom nearby moves 2.8 Å, into the empty site, and then has 1 H at 1.22 Å. At a charge of 0, with one unpaired electron and 93% of the atoms' spin on two Ru, one H atom nearby moves 2.9 Å, into the empty site, and then has 1 H at 1.22 Å. At a charge of +1, one H atom nearby moves 2.7 Å, into the empty site, and then has 2 H at 1.56 to 1.62 Å and 1 Ru at 1.59 Å, while one other H atom moves 2.3 Å. At a charge of +2, with one unpaired electron and 89% of the atoms' spin on one Ru, one H atom nearby moves 2.9 Å, into the empty site, and then has 1 Ru at 1.57 Å and 3 H at 1.60 to 1.67 Å, while one other H atom moves 2.4 Å.", "At a charge of −3 the defect can capture a hole from the valence-band top, which frees 2.31 eV. The atoms then move, by 1.0 amu^½ Å in mass-weighted distance, and give 0.38 eV to phonons, so the emission peaks at 1.93 eV. Of that relaxation, 0.29 eV is the correction for the cell's size, mostly for the ions' polarisation beyond it. The motion and its forces are only those within the cell. By the forces that set off that motion, the phonons' mean energy is 62 meV, and so the Huang–Rhys factor is 6.1. That makes the band 0.36 eV wide at half its height in the cold, and 0.40 eV at 300 K. The two states' parabolas cross 2.4 eV up, which is the classical barrier to capture without light. Any error in HSE06's gap passes into these energies. This capture is at the level (−2/−3), 2.31 eV above the valence-band top and 1.64 eV below the conduction-band bottom. That isn't among the levels above, since the state at a charge of −2 misses being stable by 0.29 eV where it comes nearest. In that state, with one unpaired electron and 68% of the atoms' spin on two Ru, its 12 nearest H (at first 2.47 Å away) move about 0.15 Å outwards. Stiff modes rule the phonons' mean energy, so the Huang–Rhys factor is a lower bound. The hole is taken from its band's edge, though by this method it first traps itself in this crystal, by 0.61 eV, which would lower the zero-phonon line by as much. In our tests in GaN, this method's emission peaks were 0.15 to 0.9 eV too low.", "At a charge of +3 at least one starting structure didn't settle, or rearranged the whole cell, and is left out. At a charge of −1 or above, the vacancy's holes can bond the anions around it in many ways. So further starting structures brought those anions together, or moved one towards the empty site. The most promising new structures, if any, were also relaxed in r²SCAN, and count where it finds them clearly lower. A still lower one isn't ruled out.", "With the Fermi level at the valence-band top, Ru on Y's site and a distant vacancy of Ru together cost 1.1 eV less, so there this vacancy may turn into such a pair.", "The size correction reaches 2.8 eV, so the energy at a charge of −3 is less sure. The level (+3/+2) lies inside r²SCAN's own valence band, and would leave the gap if it moved with that edge to HSE06's. By this method, the last hole at a charge of +3 is bound hardly more deeply, if at all, than one that traps itself in the perfect crystal, which gains 0.61 eV with its self-interaction avoided. So it may belong or pass to the host, and that charge may not be stable. The charge 0 is stable by only 0.09 eV, which is within this method's error, so it may not be stable at all. Its structure at a charge of +3 isn't described here, and may differ by bonds that are broken or made. At a charge of +1 and +2 it has in effect become H on Y's site beside a vacancy of H. No barrier to that change was calculated, so a plain vacancy may persist, with other levels. Only the nearest neighbours are listed, so longer bonds may be left out. In such a compound of Ru, HSE06's gap may be too wide as well as too narrow, and the levels' depths err with it. The edges' error also passes into the formation energies of charged states, and of those with a shallow or localised carrier."], "on_the_method": {"known_error": "This sort of defect wasn't checked systematically, but donors' levels deeper than 0.1 eV were 0.4 eV from measured ones on average, and anion vacancies' 0.6 eV; formation energies were 0.5 eV off for Schottky and Frenkel pairs, nearly all in halides, and a like calculation of neutral oxygen vacancies was 0.8 eV off."}}, "run_times": {"this_property": ["Our DFT code, r²SCAN single point (9 atoms, 5×5×5 k-mesh): 5 s on 4 vCPUs (Intel Xeon).", "Our DFT code, HSE06 single point with band energies (9 atoms, 5×5×5 k-mesh, bands at 3 k-points): 11 s on 16 vCPUs (Intel Xeon).", "Our DFT code, r²SCAN single point with band energies (9 atoms, 6×6×6 k-mesh, bands at 4 k-points): 8 s on 4 vCPUs (Intel Xeon).", "Our DFT code, r²SCAN DFPT Γ-point phonons, permittivity and Born charges with their ground state (9 atoms, 6×6×6 k-mesh, further k-points of its own for the field's response): 20 s on 16 vCPUs (Intel Xeon).", "pydefect, finite-size charge corrections, 49 runs: 1 to 4 s each on 4 vCPUs, summing to 2.1 min.", "Its runs, timed or not, include those on the perfect crystal, and any on an element, but not those behind its hull of competing phases."]}}